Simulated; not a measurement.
{"formula": "Zr5Si3", "space_group": "P6_3/mcm", "property": "surface energy and work function", "of": {"face": "(1 0 -1 0)", "terminations": ["ZrSi, with Zr at 1.76 Å beneath it as cut", "Zr, with Zr at 0.55 Å and Si at 0.93 Å beneath it as cut"]}, "method": {"name": "r²SCAN on a slab", "program": "dft", "known_error": "In our r²SCAN tests, work functions were 0.2 eV too low on average and up to 0.7 (37 faces of 16 crystals), and five elements' mean surface energies within 21% of measurement; compounds' are untested."}, "notes": ["The surface stress is rough: in our test on one face of a metal, it went from 0.8 to 1.9 N/m with the mesh and the thickness.", "The cut breaks 26.9 Zr–Zr (3.34 to 3.52 Å) and 18.0 Zr–Si (2.73 to 2.84 Å) bonds per nm², for the two new faces together.", "The slab's two sides differ, so its energy and stress are their means, and any pair of numbers is in the order of the terminations.", "The slab is bare and stoichiometric. A learned potential (PET-OMat) chose its cut and starting positions, from which r²SCAN relaxed it, with its middle held. A reconstruction may have been missed, and no other thickness was tried."], "structure": {"cell": {"a": 7.997, "c": 5.573}, "sites": [["Zr", "4d", "1/3", "2/3", 0], ["Zr", "6g", 0.2543, 0, 0.25], ["Si", "6g", 0.6112, 0, 0.25]], "relaxed_in": "r²SCAN", "starting_structure": "a measured one from the Crystallography Open Database", "slab": {"atoms": 32, "thickness_A": 13.9, "surface_cell": {"a": 5.57, "b": 8.0, "gamma": 90.0}}}, "values": {"mean_surface_energy_J_per_m2": 2.16, "work_function_eV": [3.65, 3.49], "mean_tensile_surface_stress_averaged_over_directions_N_per_m": 1.2, "outer_atoms_move_out_from_slab_middle_A": [{"Si": -0.05, "Zr": -0.07}, {"Zr": -0.18}]}, "ground_state": {"method": "r²SCAN", "program": "dft", "energy_above_hull_meV_per_atom": 22, "magnetic_order": "none"}, "run_times": {"this_property": ["The learned potential PET-OMat, screening and relaxations of candidate slabs, 3 runs (at most 112 atoms): from 47 s (1 face) to 2.4 min (11 faces) on 16 vCPUs, summing to 4.2 min.", "r²SCAN relaxation in a fixed cell, 5 runs (cell with vacuum): from 2.1 min (32 atoms, 25 k-points, 5 steps) to 16 min (48 atoms, 20 k-points, 6 steps) on 16 vCPUs, summing to 38 min.", "r²SCAN single point, 9 runs: from 7 s (16 atoms, 588 k-points) to 2.0 min (48 atoms, 42 k-points, cell with vacuum) on 16 vCPUs (AMD EPYC), summing to 8.3 min.", "Together these used 14 vCPU-hours.", "These runs were for 5 cuts of its faces together."]}}